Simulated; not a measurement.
{"formula": "Cu2MgSiSe4", "space_group": "Pmn2_1", "property": "point defect", "of": {"defect": "Cu vacancy"}, "method": {"name": "DD-RSH-CAM supercell at one k-point, with the atoms relaxed from where r²SCAN left them after a search in PBEsol, and corrected for its size, with r²SCAN's changes of energy in a larger supercell of 160 atoms", "program": "VASP 6.6.1, with our DFT code for the band gap and the permittivities, and pydefect 0.10.1 for the correction", "known_error": "This sort of defect wasn't checked systematically, but donors' levels deeper than 0.1 eV were 0.4 eV from measured ones on average, and anion vacancies' 0.2 eV; those tests had no larger supercell and no relaxation in the hybrid."}, "notes": ["Charges from +1 to −1 were calculated, in a supercell of 64 atoms whose images lie 12.3 Å apart. There, at one mean-value k-point, away from Γ, VASP relaxed six defect structures with PBEsol, and then, with r²SCAN, the best at each charge that the defect held. A relaxation stops, often at its first step in the second functional, once it is predicted to gain under 4 meV more in the first or 8 meV in the second, and that gain is counted. One that runs out of steps may have up to 50 meV left. The size correction (after Kumagai and Oba) uses a static permittivity of 8.8 to 9.3 by axis.", "A shallow level's depth isn't the hybrid's own, since the model takes its mass and permittivity from the study in r²SCAN.", "The remaining notes are on the crystal's structure and ground state.", "r²SCAN puts Cu's and Ag's filled d levels too high, so such a compound's gap is typically 0.6 to 1.1 eV too narrow, and can close."], "caution": "Some of these results are doubtful; see the notes after them.", "structure": {"cell": {"a": 7.955, "b": 6.782, "c": 6.514}, "sites": [["Cu", "4b", 0.2474, 0.177, 0], ["Mg", "2a", 0, 0.3461, 0.4889], ["Si", "2a", 0, 0.6764, 0.9913], ["Se", "2a", 0, 0.3533, 0.8868], ["Se", "2a", 0, 0.6967, 0.344], ["Se", "4b", 0.2315, 0.8409, 0.8678]], "relaxed_in": "r²SCAN", "starting_structure": "a measured one from the Crystallography Open Database"}, "values": {"host_band_gap_eV": 2.91, "stable_charges": [0, -1], "transition_levels": [{"charges": "0/-1", "above_valence_band_eV": 0.11, "below_conduction_band_eV": 2.8, "kind": "shallow acceptor"}]}, "ground_state": {"method": "r²SCAN", "program": "our DFT code", "energy_above_hull_meV_per_atom": 14, "magnetic_order": "none"}, "notes_on_the_results": {"notes": ["VASP then relaxed the perfect cell and two of the defect's structures in DD-RSH-CAM, on the same lattice. The perfect cell's atoms moved by up to 0.05 Å, which gained 0.42 eV, and the defect's structures were given the same moves beforehand. The valence-band top is the perfect cell's highest level, moved by r²SCAN's step from its k-point to the true top. The gap of 2.91 eV is DD-RSH-CAM's by our DFT code on r²SCAN's structure, plus the 0.15 eV by which relaxing widened it at the cell's k-point. DD-RSH-CAM's share of exact exchange falls from 100% at short range to 14% at long range, which is the inverse of the crystal's electronic permittivity, and is half way between at 0.4 Å. In our tests DD-RSH-CAM gives Cu₂O its measured gap, but makes those of CuCl, CuBr and CuI 0.5 to 0.8 eV too wide.", "With r²SCAN, VASP also relaxed the states that are stable or nearly so in a larger supercell, of 160 atoms whose images lie 15.9 Å apart, and corrected them likewise. That changed their energies by 0.00 eV at −1. DD-RSH-CAM wasn't run in that cell, and its energies at those charges are given the same changes.", "As the Fermi level rises through the gap, the defect's charge goes from 0 to −1. (0/−1) is shallow: no deeper state of its hole was found, and a hydrogen-like model with a calculated band mass of 0.65 free-electron masses binds it by roughly 0.11 eV. No positive state was found to be stable in the gap.", "Counting from the valence-band top, the study from r²SCAN's energies, in HSE06's gap of 2.1 eV, has (0/−1) shallow, about 0.11 eV from the valence-band top by a hydrogen-like model.", "At a charge of −1, its 4 nearest Se (at first 2.43 to 2.47 Å away) move about 0.15 Å inwards.", "In DD-RSH-CAM some of the charge is in a band at a charge of 0, so that state is left out.", "The defect's own relaxation in DD-RSH-CAM gained 0.02 eV at −1.", "These further numbers aren't settled. A state at a charge of 0 isn't counted, since some of the charge is in a band. If it is counted, then by DD-RSH-CAM's own states, at 0 and −1, (0/−1) lies 0.32 eV above the valence-band top. The energy of so spread a hole depends on the cell. At its one k-point, the perfect crystal's highest filled level lies 0.12 eV below the valence-band top, and the hole gains up to 0.23 eV by exchange with itself."]}, "run_times": {"this_property": ["Our DFT code, r²SCAN DFPT permittivity and Born charges with their ground state (16 atoms, 72 k-points, further k-points of its own for the field's response): 7 s on one H100 GPU.", "Our DFT code, RPA@r²SCAN dielectric matrix at one q-point with its ground state (16 atoms, 2 k-points, 1,466 empty bands, 150 eV screening cutoff): 36 s on 16 vCPUs (AMD EPYC).", "Our DFT code, DD-RSH-CAM single point (16 atoms, 54 k-points): 2.6 min on 16 vCPUs (AMD EPYC).", "Our DFT code, DD-RSH-CAM's screened stand-in single point with band energies (16 atoms, 54 k-points, bands at 5 k-points): 4.6 min on 16 vCPUs (AMD EPYC).", "Our DFT code, r²SCAN single point (16 atoms, 36 k-points): 23 s on 4 vCPUs (AMD EPYC).", "Our DFT code, HSE06 single point with band energies (16 atoms, 54 k-points, bands at 5 k-points): 5.0 min on 16 vCPUs (AMD EPYC).", "Our DFT code, r²SCAN single point with band energies (16 atoms, 54 k-points, bands at 4 k-points): 20 s on 4 vCPUs (AMD EPYC).", "Our DFT code, r²SCAN DFPT Γ-point phonons, permittivity and Born charges with their ground state (16 atoms, 72 k-points, further k-points of its own for the field's response): 10 min on 4 vCPUs (Intel Xeon 6975P-C).", "pydefect, finite-size charge corrections, 7 runs: 2 to 3 s each on 4 vCPUs, summing to 19 s.", "Its runs, timed or not, include those on the perfect crystal, and the semilocal search for the defect's structures."]}}